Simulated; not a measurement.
{"formula": "Na2CuPd2O6", "space_group": "C2/m", "property": "band gap", "method": {"name": "HSE06, without phonons or spin–orbit coupling", "program": "dft", "known_error": "In our tests on nine magnetic oxides of copper, HSE06's gap was always wider than the measured one, by 1.4 eV on average."}, "notes": ["Whether the gap is direct is judged in the zone of the magnetic cell, which is twice as large as the crystal's primitive cell and folds its bands.", "Excitations within a partly filled d shell can absorb light far below this gap.", "The remaining notes are on the crystal's structure and ground state.", "r²SCAN can choose the wrong magnetic order, or give one to a crystal that really has none."], "structure": {"cell": {"a": 5.16, "b": 9.319, "c": 5.621, "beta": 107.04}, "sites": [["Na", "4g", 0, 0.1597, 0], ["Cu", "2c", 0, 0, 0.5], ["Pd", "4h", 0, 0.3346, 0.5], ["O", "4i", 0.2639, 0, 0.3151], ["O", "8j", 0.2334, 0.1797, 0.6983]], "relaxed_in": "r²SCAN", "starting_structure": "a calculated one from the Alexandria database"}, "values": {"band_gap_eV": 2.56, "gap_type": "indirect", "least_direct_gap_eV": 2.65, "sizes_of_the_largest_moments_within_atomic_spheres_μB": {"Cu": 0.76}}, "ground_state": {"method": "r²SCAN", "program": "dft", "energy_above_hull_meV_per_atom": 0, "band_gap_eV": 0.67, "magnetic_order": "antiferromagnetic"}, "run_times": {"this_property": ["HSE06 single point with band energies (22 atoms, 32 k-points, bands at 8 k-points, spin-polarised): 2.8 min on 16 vCPUs (Intel Xeon)."]}}